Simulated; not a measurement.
{"formula": "C10H20MoN2O2", "space_group": "P-1", "property": "refractive index and optical absorption", "method": {"name": "r²SCAN+rVV10 by independent particles, moved to HSE06's gap, without excitons, local fields, phonons or spin–orbit coupling", "program": "dft", "known_error": "In our tests on three crystals of molecules or rare-gas atoms the refractive index was 6 to 9% too high, partly because their relaxed cells are denser than the measured ones."}, "notes": ["The onsets rest on HSE06's gap, which is too narrow in such crystals, and leave out excitons, which lower a real edge and so take back much of that error, or reverse it. In our two tests, that gap lay 0.3 and 0.4 eV above the measured edge of absorption.", "Coordinates of k are in the reciprocal axes of the conventional cell.", "The remaining notes are on the crystal's structure and ground state.", "In a crystal of molecules, the gap in r²SCAN+rVV10 was typically 35 to 45% narrower than by G₀W₀ in our tests."], "structure": {"cell": {"a": 8.101, "b": 8.866, "c": 9.364, "alpha": 68.63, "beta": 76.44, "gamma": 66.1}, "sites": [["N", "2i", 0.1643, 0.1976, 0.394], ["N", "2i", 0.2177, 0.0052, 0.6337], ["H", "2i", 0.0453, 0.5439, 0.374], ["H", "2i", 0.0865, 0.4908, 0.7291], ["H", "2i", 0.0669, 0.6192, 0.1704], ["H", "2i", 0.0736, 0.3092, 0.0974], ["H", "2i", 0.0757, 0.0691, 0.9028], ["H", "2i", 0.159, 0.7598, 0.9063], ["H", "2i", 0.2406, 0.1682, 0.8323], ["H", "2i", 0.2338, 0.413, 0.0147], ["H", "2i", 0.2771, 0.9792, 0.9938], ["H", "2i", 0.3069, 0.1854, 0.1068], ["H", "2i", 0.3003, 0.3552, 0.5287], ["H", "2i", 0.3257, 0.3479, 0.2669], ["H", "2i", 0.3527, 0.591, 0.2373], ["H", "2i", 0.3474, 0.6696, 0.7831], ["H", "2i", 0.3811, 0.6862, 0.9565], ["H", "2i", 0.4394, 0.153, 0.6386], ["H", "2i", 0.4519, 0.9158, 0.7458], ["H", "2i", 0.5074, 0.5409, 0.3683], ["H", "2i", 0.4838, 0.2176, 0.4387], ["H", "2i", 0.4904, 0.7158, 0.1933], ["Mo", "2i", 0.0253, 0.9117, 0.6072], ["C", "2i", 0.0468, 0.5136, 0.2704], ["C", "2i", 0.1947, 0.3411, 0.2639], ["C", "2i", 0.2036, 0.3097, 0.112], ["C", "2i", 0.2216, 0.0437, 0.8825], ["C", "2i", 0.2498, 0.1385, 0.5205], ["C", "2i", 0.268, 0.7692, 0.3648], ["C", "2i", 0.2989, 0.7507, 0.8594], ["C", "2i", 0.3079, 0.931, 0.7754], ["C", "2i", 0.3748, 0.2199, 0.5325], ["C", "2i", 0.415, 0.6461, 0.2877], ["O", "2i", 0.1793, 0.9175, 0.2802], ["O", "2i", 0.2349, 0.7236, 0.511]], "relaxed_in": "r²SCAN+rVV10", "starting_structure": "a measured one from the Crystallography Open Database"}, "values": {"refractive_index_at_long_wavelengths": 1.83, "electronic_permittivity": 3.35, "refractive_index_at_589_nm": 1.91, "refractive_index_at_589_nm_by_polarisation": {"at 57° from b": 1.76, "at 27° from a": 1.84, "at 42° from c": 2.11}, "birefringence_at_long_wavelengths": 0.288, "birefringence_at_589_nm": 0.347, "abbe_number": 11, "onset_of_direct_absorption_at_1_per_μm_eV": 3.08, "onset_above_band_gap_eV": 0.01, "onset_of_direct_absorption_at_10_per_μm_eV": 3.08, "direct_absorption_at_589_nm_per_μm": 0, "efficiency_of_an_ideal_solar_cell_0.5_μm_thick_by_direct_absorption_percent": 1.8}, "ground_state": {"method": "r²SCAN+rVV10", "program": "dft", "energy_above_hull_meV_per_atom": 113, "magnetic_order": "none"}, "notes_on_the_results": {"notes": ["Every transition is moved up by 0.67 eV, which makes the least direct gap 3.08 eV, as in HSE06. That is also its band gap, to within 0.02 eV.", "The transition across r²SCAN+rVV10's least direct gap, at the zone-boundary point k = (0.5, 0, 0), is weak: its Kane energy 2|p|²/m is 0.37 eV, as a mean over polarisations. The first transition at that point whose mean Kane energy is 1 eV or more lies 0.82 eV higher. But absorption is strong just above that gap, so the transition across the least direct gap doesn't describe the edge.", "Some polarisation reaches 1 per μm at 3.08 eV, and each has done so by 3.65 eV. But they don't all reach it at once until 5.18 eV.", "Up to 10 eV, the mean ε₂, smoothed by 0.1 eV, has 5 peaks, of which the lowest in energy and the most prominent are 2.2 at 3.7 eV, 1.7 at 4.5 eV, 4.5 at 5.7 eV and 0.85 at 6.9 eV.", "Sunlight (AM1.5G) offers 1.5 mA/cm² above the band gap of 3.07 eV, of which a film 500 nm thick on a mirror, with no reflection at its front, absorbs 0.7. With only the radiative loss of a perfect absorber with that gap, a film's efficiency would be 1.8%.", "The remaining notes are on the crystal's structure and ground state.", "Its volume ends 6% smaller than in the measured structure from which it began. The calculation leaves out thermal and zero-point expansion."]}, "run_times": {"this_property": ["HSE06 single point with band energies (70 atoms, 3×3×3 k-mesh, bands at 7 k-points): 44 s on 32 vCPUs (Intel Xeon).", "r²SCAN+rVV10 single point with independent-particle optics (70 atoms, 36 k-points, 257 bands, k·p interpolation between the k-points): 33 s on 16 vCPUs (AMD EPYC).", "r²SCAN+rVV10 single point with independent-particle optics (70 atoms, 36 k-points, 1 k-point for the optics, 97 empty bands): 39 s on 16 vCPUs (Intel Xeon).", "Together these used 43 vCPU-minutes."]}}